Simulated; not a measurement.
{"formula": "K2(HF)4(HF2)F", "space_group": "P2_1/c", "property": "spin–orbit splittings at the band edges", "method": {"name": "r²SCAN with spin–orbit coupling", "program": "dft", "known_error": "In our tests on 11 semiconductors with no atom heavier than tellurium, r²SCAN's split-off energies were typically 5% under the measured ones (in Carrier and Wei, arXiv:cond-mat/0403409), while its gaps are usually too narrow, and its spin splittings have had only one test against measurement (Sakano et al., arXiv:1205.3005)."}, "notes": ["The bands, and so the gap, were made self-consistent with spin–orbit coupling, with no atom moved.", "The crystal has an inversion, which with time reversal keeps every level twofold, so no band's spins are split.", "Coordinates of k are in the reciprocal axes of the conventional cell.", "The remaining notes are on the crystal's structure and ground state.", "The gap of a halide in r²SCAN is typically 25 to 35% too narrow, by our tests."], "values": {"r²SCAN_gap_without_the_coupling_eV": 8.18, "r²SCAN_gap_with_the_coupling_eV": 8.17, "valence_top_at": "near k = (0.5, 0.17, 0)", "conduction_bottom_at": "Γ", "valence_spin_splitting_meV": 0, "valence_spin_splitting_coefficient_α_eV_Å": 0, "conduction_spin_splitting_meV": 0, "conduction_spin_splitting_coefficient_α_eV_Å": 0}, "structure": {"cell": {"a": 9.928, "b": 8.264, "c": 8.253, "beta": 101.79}, "sites": [["K", "4e", -0.0029, 0.2493, -0.001], ["K", "4e", 0.4625, 0.734, 0.3653], ["H", "4e", 0.1514, 0.4949, 0.7892], ["H", "4e", 0.1588, 0.5295, 0.2887], ["H", "4e", 0.2879, 0.5174, 0.0246], ["H", "4e", 0.2691, 0.1991, 0.8171], ["H", "4e", 0.2848, 0.5212, 0.62], ["F", "4e", 0.1501, 0.0049, 0.4247], ["F", "4e", 0.1435, 0.1266, 0.7844], ["F", "4e", 0.1506, 0.0048, 0.1492], ["F", "4e", 0.1674, 0.6531, 0.2913], ["F", "4e", 0.3605, 0.2538, 0.8416], ["F", "4e", 0.378, 0.5469, 0.6056], ["F", "4e", 0.3798, 0.5422, 0.0858]], "relaxed_in": "r²SCAN", "starting_structure": "a measured one from the Crystallography Open Database"}, "ground_state": {"method": "r²SCAN", "program": "dft", "energy_above_hull_meV_per_atom": 0, "magnetic_order": "none"}, "notes_on_the_results": {"notes": ["Without the coupling, neither edge is a threefold level that lies clear of the other bands, so no split-off energy is given."]}, "run_times": {"this_property": ["r²SCAN+SOC single point with band energies (56 atoms, 18 k-points, with a search for the band edges over many further k-points): 29 s on 16 vCPUs (AMD EPYC)."]}}